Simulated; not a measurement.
{"formula": "SrIrPdGa2", "space_group": "P4/nmm", "property": "optical response and colour of a metal", "method": {"name": "r²SCAN", "program": "dft", "known_error": "In our tests on 21 metals, its reflectance near 633 nm missed the measured one by 4 percentage points in the median, but by 19 to 28 in copper, TiN and AuAl₂, and in an earlier test by 38 in VN."}, "notes": ["The spectrum is that of independent particles, without local fields or spin–orbit coupling. The free electrons' damping isn't calculated, but taken as 0.1 eV. The transitions between bands are smeared by 0.1 eV, and their lifetimes, which would smooth peaks and dips, are left out.", "A reflectance is a flat surface's at normal incidence, and the colour is that of its mirror reflection in daylight. They and ε are means over polarisations. The film is free-standing and has that mean ε, and the sunlight is AM1.5G. The sphere is far smaller than the wavelength, and a value for a range is a mean over photon energy.", "The lowest plasmon is taken as the first energy at which ε₁ rises through zero with an ε₂ under 2, or under 5 if that zero is sharp. The strongest peak of energy loss can lie far higher. Over 8 eV ε₁ often grazes zero, so the plasmon can be many eV wide, and another zero could have counted. Its energy hasn't been tested against measurement."], "structure": {"origin_choice": 2, "cell": {"a": 4.361, "c": 10.248}, "sites": [["Sr", "2c", 0.25, 0.25, 0.2365], ["Ir", "2a", 0.75, 0.25, 0], ["Pd", "2c", 0.25, 0.25, 0.6277], ["Ga", "2b", 0.75, 0.25, 0.5], ["Ga", "2c", 0.25, 0.25, 0.8819]], "relaxed_in": "r²SCAN", "starting_structure": "a calculated one from the Open Quantum Materials Database"}, "values": {"unscreened_plasma_energy_of_free_electrons_eV": 4.33, "least_unscreened_plasma_energy_over_polarisations_eV": 2.78, "polarisation_of_plasmon_and_onset": "across c", "lowest_plasmon_eV": 13.06, "interband_onset_eV": null, "reflectance_percent": {"450 nm": 54, "550 nm": 65, "633 nm": 64, "650 nm": 64}, "permittivity_at_633_nm": {"ε1": -9.6, "ε2": 19}, "interband_ε2": {"0.5 eV": 65, "0.75 eV": 54, "1 eV": 27, "1.25 eV": 25, "1.5 eV": 25, "2 eV": 18, "3 eV": 7.0, "5 eV": 4.2}, "plasmonic_quality_−ε1/ε2_at_633_nm": 0.49, "colour_CIELAB": {"L*": 84, "a*": -3, "b*": 9, "C*": 9}, "sunlight_absorbed_by_an_opaque_piece_percent": 36, "daylight_through_a_10_nm_film_percent": 28, "width_of_hyperbolic_range_eV": 0.0, "absorption_of_a_small_sphere_in_water_um2_per_um3": {"400 to 700 nm": 25, "700 to 1350 nm": 5.3}, "mean_interband_ε2_from_800_to_2500_nm": 38}, "ground_state": {"method": "r²SCAN", "program": "dft", "energy_above_hull_meV_per_atom": 33, "magnetic_order": "none"}, "notes_on_the_results": {"notes": ["The free electrons' plasma energy is 4.33 eV (4.9 across c and 2.8 along c). The plasmon is given for light polarised across c, where the crystal conducts best. That polarisation's ε₁ first rises through zero at 5.25 eV, but with an ε₂ of 3.4 that is too damped to count as a plasmon. With such a loss a zero counts only if its width is under a fifth of its energy, and this one's width is 2.03 eV. The lowest zero that is sharp, or has little loss, is the plasmon at 13.06 eV.", "Up to 8 eV, the mean ε₂ of the transitions between bands has a local peak of 5.6 at 6.0 eV. For light polarised across c, the ε₂ of the transitions between bands is already over 1 at 0.3 eV, the lowest energy that is looked at, so no onset is given. A clear window, in which it stays under 1 just above the plasmon, is looked for only where the plasmon lies under 5 eV.", "Between 0.5 and 5 eV, a small sphere of it in water absorbs with its most prominent peak at 4.94 eV, where its cross-section for each volume is 81 μm² per μm³ and ε is −1.1 + 4.0i for the polarisation that absorbs most. The sphere's plasmon needs ε₁ near −3.5 and a small ε₂.", "From 3.55 eV to 5.24 eV, ε₁ is negative for one polarisation and positive for another, and that is the widest of several such stretches. But to count as hyperbolic it has to be larger in size than ε₂ in both, and no such range is 0.05 eV wide. Within that stretch it comes nearest at 3.96 eV, where ε is −2.2 + 5.2i across c and 2.0 + 5.9i along c."]}, "run_times": {"this_property": ["r²SCAN single point with independent-particle optics (10 atoms, 294 k-points, 147-point k-mesh for the optics, 161 bands, k·p interpolation between the k-points): 93 s on 4 vCPUs (AMD EPYC)."]}}